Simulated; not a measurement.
{"formula": "RbPaS3", "space_group": "Pm-3m", "property": "point defect", "of": {"defect": "interstitial Rb"}, "method": {"name": "DD-RSH-CAM supercell at one k-point, with the atoms held where r²SCAN+rVV10 left them after a search in PBEsol, and corrected for its size", "program": "VASP 6.6.1, with our DFT code for the band gap and the permittivities, and pydefect 0.10.1 for the correction"}, "notes": ["Charges from +1 to −1 were calculated, in a supercell of 50 atoms whose images lie 11.7 Å apart. There, at one mean-value k-point, away from Γ, VASP relaxed seven defect structures with PBEsol, and then, with r²SCAN+rVV10, the best at each charge that the defect held. A relaxation stops, often at its first step in the second functional, once it is predicted to gain under 4 meV more in the first or 8 meV in the second, and that gain is counted. One that runs out of steps may have up to 50 meV left. The size correction (after Kumagai and Oba) uses a static permittivity of 26.", "Only its likeliest places were calculated, so a lower one may have been missed. Only the nearest neighbours are listed, so longer bonds may be left out.", "The remaining notes are on the crystal's structure and ground state.", "Few compounds of Pa have been made, so a missing competing phase is likelier than usual.", "The gap in r²SCAN+rVV10 is typically 20 to 30% too narrow, by our tests.", "With spin–orbit coupling a gap in r²SCAN+rVV10 is usually too narrow, so it needn't be nearer the real one than the gap without."], "caution": "Some of these results are doubtful; see the notes after them.", "structure": {"cell": {"a": 5.238}, "sites": [["Rb", "1a", 0, 0, 0], ["Pa", "1b", 0.5, 0.5, 0.5], ["S", "3c", 0, 0.5, 0.5]], "relaxed_in": "r²SCAN+rVV10", "starting_structure": "a calculated one from the Open Quantum Materials Database"}, "values": {"host_band_gap_eV": 2.29, "stable_charges": [1, 0], "further_charges_may_be_stable": true, "transition_levels": [{"charges": "+1/0", "above_valence_band_eV": 1.35, "below_conduction_band_eV": 0.94}]}, "ground_state": {"method": "r²SCAN+rVV10", "program": "our DFT code", "energy_above_hull_meV_per_atom": 0, "magnetic_order": "none"}, "notes_on_the_results": {"notes": ["VASP then ran DD-RSH-CAM on two of the defect's structures and on the perfect cell, with the atoms held. Those are the states that were stable in r²SCAN or might become so, and the hybrid hasn't tested any other charge. The valence-band top is the perfect cell's highest level, moved by r²SCAN's step from its k-point to the true top, and the gap of 2.3 eV is DD-RSH-CAM's by our DFT code. These values leave out spin–orbit coupling, which narrows the ground state's gap by 0.28 eV. DD-RSH-CAM's share of exact exchange falls from 100% at short range to 14% at long range, which is the inverse of the crystal's electronic permittivity, and is half way between at 0.4 Å. Where a band edge is made of f levels, DD-RSH-CAM's gap can be far too wide. In our tests of CeO₂ and ThO₂, whose f shells are empty, it is 5.0 and 7.3 eV, where HSE06 gives 3.6 and 6.1.", "As the Fermi level rises through the gap, the defect's charge goes from +1 to 0. (+1/0) lies 1.35 eV above the valence-band top and 0.94 eV below the conduction-band bottom. No negative state was found to be stable in the gap (but no starting structure put a second electron into the first one's distortion).", "Counting from the valence-band top, the study from r²SCAN+rVV10's energies, in HSE06's gap of 2.1 eV, has (+1/0) at 1.72 eV. That puts (+1/0) 0.40 eV below HSE06's conduction-band bottom. That study's energy at a charge of 0 isn't plain r²SCAN's, whose self-interaction tends to spread a carrier. The trapped electron's energy is taken from its orbital, as calculated in the same structure without that carrier.", "At a charge of +1, it has 1 Rb at 2.93 Å and 4 S at 3.11 Å, and one Rb atom has moved 1.5 Å away from it. At a charge of 0, with one unpaired electron and 94% of the atoms' spin on one Pa, it has 1 Rb at 2.94 Å and 4 S at 3.12 Å, and one Rb atom has moved 1.5 Å away from it.", "With self-interaction taken out, the study in r²SCAN traps an electron 0.40 eV from the conduction-band bottom, at a charge of 0. Methods can differ by half an eV or more on such a carrier, even on one structure.", "Much of the conduction-band bottom lies on Pa, whose 5f levels r²SCAN+rVV10 misplaces, so the defect's levels are less sure than usual."], "on_the_method": {"known_error": "This sort of defect wasn't checked systematically, but donors' levels deeper than 0.1 eV were 0.4 eV from measured ones on average, and anion vacancies' 0.2 eV."}}, "run_times": {"this_property": ["Our DFT code, r²SCAN DFPT permittivity and Born charges with their ground state (5 atoms, 256 k-points, 256-point k-mesh for the field's response in a reduced basis, 800-point k-mesh for the sum of the electric susceptibility): 2.3 min on 4 vCPUs (Intel Xeon).", "Our DFT code, RPA@r²SCAN dielectric matrix at one q-point with its ground state (5 atoms, 4 k-points, 1,290 empty bands, 150 eV screening cutoff): 12 s on 16 vCPUs (Intel Xeon).", "Our DFT code, DD-RSH-CAM single point (5 atoms, 5×5×5 k-mesh): 22 s on 16 vCPUs (Intel Xeon).", "Our DFT code, DD-RSH-CAM's screened stand-in single point with band energies (5 atoms, 5×5×5 k-mesh, bands at 1 k-point): 21 s on 16 vCPUs (Intel Xeon).", "Our DFT code, r²SCAN single point, 2 runs (5 atoms): 4 s (54 k-points) and 6 s (256 k-points) on 4 vCPUs (AMD EPYC).", "Our DFT code, r²SCAN single point with band energies, 3 runs (5 atoms): from 4 s (54 k-points, bands at 9 k-points) to 6 s (128 k-points, bands at 4 k-points) on 4 vCPUs, summing to 16 s.", "Our DFT code, HSE06 single point (5 atoms, 54 k-points): 8 s on 16 vCPUs (Intel Xeon).", "Our DFT code, r²SCAN DFPT Γ-point phonons, permittivity and Born charges with their ground state (5 atoms, 5×5×5 k-mesh, 6×6×6 k-mesh for the field's response in a reduced basis, 10×10×10 k-mesh for the sum of the electric susceptibility): 2.3 min on 4 vCPUs (Intel Xeon).", "pydefect, finite-size charge corrections, 14 runs: 1 to 3 s each on 4 vCPUs (AMD EPYC), summing to 32 s.", "Its runs, timed or not, include those on the perfect crystal, and the semilocal search for the defect's structures."]}}